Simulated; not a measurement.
{"formula": "La4RhSn", "space_group": "C2/c", "property": "Mössbauer parameters", "of": {"nucleus": "119Sn"}, "method": {"name": "r²SCAN", "program": "dft", "known_error": "In our tests its isomer shifts missed 27 measured ones by 0.12 mm/s on average, and its splittings were typically a quarter off, and too large for tin(II)."}, "notes": ["The parameters are for atoms at rest. Velocities are for the γ ray of 23.87 keV. The splitting has the sign of eQVzz, for the excited level's tabulated quadrupole moment Q of −132 mb (Stone, IAEA, INDC(NDS)-0833, 2021).", "The isomer shift is against CaSnO₃ or SnO₂, from the density at the nucleus by a straight line that is fitted to the measured shifts of 27 sites. How well it ranks similar crystals hasn't been tested.", "Spin–orbit coupling is left out, which can move the gradients at and beside Sn. In our tests it moved some heavy elements' by next to nothing, and Bi's in Bi₂Se₃ by over half."], "structure": {"cell": {"a": 16.003, "b": 6.004, "c": 8.237, "beta": 105.41}, "sites": [["La", "8f", 0.0785, 0.1451, 0.936], ["La", "8f", 0.1768, 0.3779, 0.6348], ["Rh", "4c", 0.25, 0.25, 0], ["Sn", "4e", 0, 0.356, 0.25]], "relaxed_in": "r²SCAN", "starting_structure": "a calculated one from the Alexandria database"}, "values": {"sites": {"Sn": {"isomer_shift_mm_per_s": 1.86, "quadrupole_splitting_mm_per_s": -0.37, "Vzz_1e21_V_per_m2": 4.34, "asymmetry": 0.4, "Vzz_axis": "at 66° to its shortest bond (to La)"}}}, "ground_state": {"method": "r²SCAN", "program": "dft", "energy_above_hull_meV_per_atom": 94, "magnetic_order": "none"}, "notes_on_the_results": {"notes": ["By Löwdin's projections, Sn's valence shell holds 1.39 s and 3.04 p electrons, of which the p orbital along the axis of Vzz holds 1.03 electrons, and the two across it 1.01 each on average. These counts move charge from anions to cations, so they compare only between sites with like neighbours, and to about 0.03 electron. In our tests an imbalance of under 0.2 electron followed the gradient poorly. In a few test crystals an s electron was worth about +3.6 mm/s of shift, and a p electron −0.4."]}, "run_times": {"this_property": ["r²SCAN single point with electric field gradients, 2 runs (12 atoms): 27 s (240 k-points) and 65 s (512 k-points) on 16 vCPUs (Intel Xeon).", "r²SCAN single point (12 atoms, 240 k-points): 38 s on 16 vCPUs (Intel Xeon).", "Together these used 35 vCPU-minutes."]}}